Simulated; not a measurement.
{"formula": "PbZrO3", "space_group": "Pbam", "property": "a dopant's or impurity's charge states, levels and formation energy", "of": {"defect": "Cr on Pb's site", "site": ["Pb", "4g", 0.2027, 0.1301, 0]}, "series": ["Guests on Pb's site in PbZrO3 (Pbam)", "Cr on Pb's site in different crystals"], "results": {"r²SCAN": {"method": {"name": "r²SCAN supercell at one k-point, searched from several starting structures in PBEsol, corrected for its size, and set against HSE06's band edges", "program": "VASP 6.6.1 for the supercells and the alignment of the band edges, and our DFT code for the host's permittivities, gap in HSE06 and competing phases, with our own scripts for the search, the relaxations and the size correction", "known_error": "As it's run here, against 45 measured levels of 3d metals on a site (19 in Si or Ge), this method was 0.21 eV off on average, or 17% of the gap (101% at worst), and mostly too high, where guessing mid-gap is 24% off. Any that it didn't find in the gap (8) count as at its edge. That missed our pass mark, since it often mistook the change from one guest to another. As it's run here, 30 levels of 3d metals were 0.19 eV from measured ones on average, or 22% of their mean depth, and mostly too high. Any that it didn't find in the gap (1) count as at its edge. The tests of the method as it's run here weren't blind: the calculation, and our rules for which values count, were refined after results on those cases had been seen, though nothing was fitted to them. With earlier builds and no larger supercell, a blind test passed our mark on 28 levels of Ti to Cu, nearly all in tetrahedral semiconductors, whose depths were 0.18 eV from measured ones on average (21% of the mean depth), though both in gaps of over 3.5 eV were 0.8 eV too high. Formation energies were checked only for 8 interstitial 3d metals in Si, and were 0.43 eV (16%) from measured ones on average, and mostly too low.", "formation_energies": "They are VASP's, all lowered by 0.04 eV, which is our DFT code's difference from it on single points at a charge of +1, each with its own elements. That is because VASP's PAW files here are lighter."}, "values": {"host_band_gap_in_HSE06_eV": 3.85, "stable_charges": [4, 3, 1, 0, -2], "further_charges_may_be_stable": true, "transition_levels": [{"charges": "+4/+3", "above_valence_band_eV": 0.18, "below_conduction_band_eV": 3.67}, {"charges": "+3/+1", "above_valence_band_eV": 1.14, "below_conduction_band_eV": 2.72}, {"charges": "+1/0", "above_valence_band_eV": 2.45, "below_conduction_band_eV": 1.41}, {"charges": "0/-2", "above_valence_band_eV": 3.52, "below_conduction_band_eV": 0.33}], "formation_energy_with_fermi_level_at_valence_band_top_eV": {"+4": -2.77, "+3": -2.58, "+2": -1.29, "+1": -0.3, "0": 2.14, "-1": 5.99, "-2": 9.18, "-3": 13.21}, "formation_energy_with_fermi_level_in_mid_gap_eV": 1.62, "growth_for_these_energies": {"favours_the_defect": "most", "chemical_potentials_from_elements_at_0_K_eV": {"Cr": -2.4, "Pb": 0.0}, "in_equilibrium_with": ["the phases into which the crystal would decompose, in its place", "elemental Pb", "solid PbO from the Materials Project", "solid Cr₂O₃ from the Materials Project"]}, "unpaired_electrons": {"+4": 0, "+3": 1, "+1": 3, "0": 4, "-2": 4}, "capture_of_a_carrier": {"charge_before": 0, "captures": "hole", "zero_phonon_line_eV": 2.45, "relaxation_energy_eV": 1.73, "mean_phonon_energy_meV": null, "huang_rhys_factor": null, "classical_barrier_to_nonradiative_capture_eV": null, "emission_peak_if_radiative_eV": null, "emission_width_at_300_K_eV": null}}, "bader_charges": {"method": "Bader's partition of r²SCAN's density in our DFT code, on VASP's structures and spins, in units of e. They are usually much smaller than formal charges.", "by_the_cell's_charge": {"+4": {"guest": 2.19, "atom_that_it_replaces": 1.37, "nearest_neighbours": [{"element": "O", "count": 4, "mean_charge": -0.99, "in_the_perfect_crystal": -1.35}]}, "+3": {"guest": 2.1, "atom_that_it_replaces": 1.37, "nearest_neighbours": [{"element": "O", "count": 4, "mean_charge": -1.12, "in_the_perfect_crystal": -1.35}]}, "+1": {"guest": 1.79, "atom_that_it_replaces": 1.37, "nearest_neighbours": [{"element": "O", "count": 5, "mean_charge": -1.33, "in_the_perfect_crystal": -1.35}]}, "0": {"guest": 1.38, "atom_that_it_replaces": 1.37, "nearest_neighbours": [{"element": "O", "count": 4, "mean_charge": -1.36, "in_the_perfect_crystal": -1.35}]}, "−2": {"guest": 1.3, "atom_that_it_replaces": 1.37, "nearest_neighbours": [{"element": "O", "count": 4, "mean_charge": -1.37, "in_the_perfect_crystal": -1.35}]}}}, "second_code": {"method": "Our DFT code repeated the stable states in r²SCAN as single points on VASP's structures and spins, with its own PAW files and its own energies of the elements. It then searched each for a lower electronic state, with the spin free and the atoms held. The structures, the band edges, any change in a larger supercell and any hydrogen-like estimate are taken from the first calculation, so those aren't checked.", "levels_above_valence_band": {"(+4/+3)": {"VASP_eV": 0.18, "dft_eV": 0.16, "difference_as_percent_of_the_gap": -0.6}, "(+3/+1)": {"VASP_eV": 1.14, "dft_eV": 1.18, "difference_as_percent_of_the_gap": 0.9}, "(+1/0)": {"VASP_eV": 2.45, "dft_eV": 2.45, "difference_as_percent_of_the_gap": 0.2}, "(0/−2)": {"VASP_eV": 3.52, "dft_eV": 3.52, "difference_as_percent_of_the_gap": -0.1}}, "formation_energy_from_the_elements_in_mid_gap": {"VASP_eV": -0.73, "dft_eV": -0.77, "difference_as_percent": -5.2}, "search_by_charge": {"+4": "It found no state more than 0.05 eV lower.", "+3": "It found no state more than 0.05 eV lower.", "+1": "It found no state more than 0.05 eV lower.", "0": "It found no state more than 0.05 eV lower.", "−2": "It found no state more than 0.05 eV lower."}}, "g0w0": {"method": "Our DFT code ran G₀W₀ from r²SCAN, without spin–orbit coupling, on the host's own cell, with a k-mesh of 3×2×2, and on the defect's closed shells, with the supercell's 80 sites and one k-point. A closed shell's quasiparticle gives the level with the atoms held, and our own code corrects that for the cell's size, taking its charge as a point. VASP's energy of the relaxation that follows is added where an electron leaves, and subtracted where one arrives. A level that takes several electrons at once is the mean of its steps. These levels weren't converged in the cell's size or checked against measurements, and a d or f level can depend strongly on the functional from which G₀W₀ starts.", "host's_gap_eV": 4.21, "levels": {"(+4/+3)": {"r²SCAN's_level_as_percent_of_HSE06's_gap": 5, "G₀W₀'s_level_above_its_valence_band_eV": 0.15, "as_percent_of_its_gap": 4, "steps": [{"from_charge": 4, "to_charge": 3, "G₀W₀'s_level_with_the_atoms_held_eV": 1.56, "r²SCAN's_relaxation_energy_eV": 1.41}]}}}}, "HSE06": {"method": {"name": "HSE06 supercell at one k-point, with the atoms relaxed from where r²SCAN left them after a search in PBEsol, and corrected for its size", "program": "Our DFT code, after the semilocal runs in VASP 6.6.1, with our own scripts for the search, the relaxations and the size correction", "known_error": "As it's run here, against 45 measured levels of 3d metals on a site (19 in Si or Ge), this method was 0.18 eV off on average, or 16% of the gap (101% at worst), where guessing mid-gap is 24% off. Any that it didn't find in the gap (7) count as at its edge. That missed our pass mark, since it often mistook the change from one guest to another. As it's run here, 30 levels of 3d metals were 0.18 eV from measured ones on average, or 21% of their mean depth. Any that it didn't find in the gap (5) count as at its edge. The tests of the method as it's run here weren't blind: the calculation, and our rules for which values count, were refined after results on those cases had been seen, though nothing was fitted to them."}, "values": {"stable_charges": null, "transition_levels": null}}, "DD-RSH-CAM": {"method": {"name": "DD-RSH-CAM supercell at one k-point, with the atoms relaxed from where r²SCAN left them after a search in PBEsol, and corrected for its size", "program": "Our DFT code, after the semilocal runs in VASP 6.6.1, with our own scripts for the search, the relaxations and the size correction", "known_error": "As it's run here, against 42 measured levels of 3d metals on a site (19 in Si or Ge), this method was 0.23 eV off on average, or 19% of the gap (89% at worst), where guessing mid-gap is 24% off. Any that it didn't find in the gap (7) count as at its edge. That missed our pass mark, since it often mistook the change from one guest to another. It gave no value for 3 more. As it's run here, 27 levels of 3d metals were 0.44 eV from measured ones on average, or 51% of their mean depth. We count that as a miss. Any that it didn't find in the gap (7) count as at its edge. It gave no value for 3 more, which may be the harder ones. The tests of the method as it's run here weren't blind: the calculation, and our rules for which values count, were refined after results on those cases had been seen, though nothing was fitted to them."}, "values": {"stable_charges": null, "transition_levels": null}}}, "agreement": "This defect has settled charges or levels only in r²SCAN, so no other functional confirms them.", "formation_energy_from_the_elements_in_mid_gap": {"about": "The guest comes from its element at 0 K, and any atom that it replaces returns to its own, so no compound limits their chemical potentials. The Fermi level is in the middle of HSE06's gap, and each method has its own lowest charge there. The elements have r²SCAN's structures and magnetic orders in each method, but for weak moments and moves worth under 0.05 eV, and any change that r²SCAN found in a larger supercell is added in each. Unless it's noted otherwise, the r²SCAN and rev-vdW-DF2 values are VASP's, shifted by our DFT code's difference from it on single points in r²SCAN. The HSE06 value comes from the same code and supercells as its levels, with no dispersion forces. The rev-vdW-DF2 value comes from single points in VASP on r²SCAN's structures and spins, at each charge within 0.5 eV of the lowest in r²SCAN. HSE06's and rev-vdW-DF2's formation energies haven't been checked against measurements.", "r²SCAN": {"program": "VASP, shifted towards our DFT code", "charge": 1, "energy_eV": -0.77}, "HSE06": {"no_value": "It isn't settled in this method."}, "rev-vdW-DF2": {"program": "VASP, shifted towards our DFT code", "charge": 1, "energy_eV": 0.05}, "agreement": {"on_the_sign": "too near zero to tell", "spread_eV": 0.82, "spread_as_percent_of_the_mean_size": 200}}, "explaining_quantities": {"about": "These are for the first supercell, and the charges that came out stable, except those whose energy is only an estimate. Each functional relaxes from the last one's structure, and stops once it's predicted to gain under 8 meV more (16 in r²SCAN, after its first step), so distances may be a few hundredths of an Å off its own minimum, or still the last one's. One k-point can split bonds that should be equal, by as much as 6% for a soft centre in a narrow gap, and so a splitting of that size doesn't show a real distortion. A guest's move off its site may be false too. Orbitals are Kohn–Sham ones at the supercell's one k-point, which misses the band edges, and count from that functional's own valence-band top with no correction for the cell's charge, so they aren't transition levels. The nearest atoms needn't all be bonded.", "host_band_edges_on_r²SCAN's_structure_with_the_mean_potentials_aligned": {"r²SCAN": {"valence_band_top_eV": 0.0, "conduction_band_bottom_eV": 3.27}, "HSE06": {"valence_band_top_eV": -0.44, "conduction_band_bottom_eV": 3.41}}, "host_static_permittivity_in_r²SCAN_principal_values": [45.6, 101.4, 156.6], "r²SCAN": {"moments_and_shares": "within VASP's atomic spheres", "nearest_atoms_of_the_replaced_atom_Å": {"O": [2.42, 2.45, 2.45, 2.68]}, "by_charge": {"+4": {"nearest_atoms_Å": {"O": [1.65, 1.65, 1.66, 1.71]}, "guest_off_its_site_Å": 0.77, "largest_move_of_a_host_atom_Å": 1.22, "the_cell's_moment_μB": 0, "highest_filled_orbital": {"eV": -0.11, "percent_on_the_guest": 0}, "lowest_empty_orbital": {"eV": 0.64, "percent_on_the_guest": 69}}, "+3": {"nearest_atoms_Å": {"O": [1.55, 1.86, 1.87, 1.89, 1.9]}, "guest_off_its_site_Å": 0.96, "largest_move_of_a_host_atom_Å": 2.82, "the_cell's_moment_μB": 1, "moment_on_the_guest_μB": 1.05, "highest_filled_orbital": {"eV": -0.25, "percent_on_the_guest": 62}, "lowest_empty_orbital": {"eV": 2.01, "percent_on_the_guest": 67}}, "+1": {"nearest_atoms_Å": {"O": [1.88, 1.97, 2.0, 2.01, 2.03]}, "guest_off_its_site_Å": 1.13, "largest_move_of_a_host_atom_Å": 0.65, "the_cell's_moment_μB": 3, "moment_on_the_guest_μB": 2.63, "highest_filled_orbital": {"eV": 0.29, "percent_on_the_guest": 71}, "lowest_empty_orbital": {"eV": 2.7, "percent_on_the_guest": 72}}, "0": {"nearest_atoms_Å": {"O": [1.97, 1.98, 2.0, 2.07]}, "guest_off_its_site_Å": 1.21, "largest_move_of_a_host_atom_Å": 0.5, "the_cell's_moment_μB": 4, "moment_on_the_guest_μB": 3.21, "highest_filled_orbital": {"eV": 1.25, "percent_on_the_guest": 82}, "lowest_empty_orbital": {"eV": 3.62, "percent_on_the_guest": 22}}, "-2": {"nearest_atoms_Å": {"O": [1.99, 1.99, 2.0, 2.04]}, "guest_off_its_site_Å": 1.43, "largest_move_of_a_host_atom_Å": 1.29, "the_cell's_moment_μB": 4, "moment_on_the_guest_μB": 3.12, "highest_filled_orbital": {"eV": 2.6, "percent_on_the_guest": 23}, "lowest_empty_orbital": {"eV": 3.69, "percent_on_the_guest": 9}}}}}, "structure": {"host": {"relaxed_in": "r²SCAN", "relaxed_by": "our DFT code", "cell": {"a": 5.916, "b": 11.826, "c": 8.22}, "sites": [["Pb", "4g", 0.2027, 0.1301, 0], ["Pb", "4h", 0.1936, 0.1242, 0.5], ["Zr", "8i", 0.2397, 0.3762, 0.2504], ["O", "4e", 0, 0, 0.2963], ["O", "4f", 0, 0.5, 0.2687], ["O", "4g", 0.1987, 0.9032, 0], ["O", "4h", 0.2235, 0.8446, 0.5], ["O", "8i", 0.0328, 0.2382, 0.2205]], "starting_structure": "a measured one from the Crystallography Open Database"}, "defect_in_r²SCAN": {"supercell_vectors_Å": [[-5.916, 0.0, 8.22], [5.916, 0.0, 8.22], [0.0, 11.826, 0.0]], "the_16_nearest_atoms_from_the_guest_by_charge_Å": {"+4": [["O", 0.17, 0.93, 1.35], ["O", 0.16, 0.93, -1.35], ["O", 0.82, -1.44, 0.0], ["O", -1.67, -0.35, 0.0], ["O", -0.61, -1.58, 2.44], ["O", -0.61, -1.58, -2.43], ["Zr", -2.11, -0.14, -2.22], ["Zr", -2.11, -0.14, 2.23], ["O", 1.43, 3.26, 0.0], ["Pb", -2.17, 3.0, 0.0], ["O", 2.52, -1.5, -2.34], ["O", 2.52, -1.49, 2.35], ["Zr", 1.0, -2.91, -2.22], ["Zr", 1.0, -2.91, 2.22], ["Pb", -1.95, -3.3, 0.0], ["Zr", 1.14, 3.05, -2.03]], "+3": [["O", 1.14, -1.05, -0.04], ["O", -0.44, 0.45, -1.75], ["O", -0.4, 0.38, 1.79], ["O", -1.66, -0.89, 0.03], ["O", 0.84, 1.71, -0.03], ["Zr", 0.76, 2.17, 2.1], ["Zr", 0.67, 2.28, -2.08], ["Zr", -2.22, -0.91, -2.06], ["Zr", -2.23, -0.87, 2.15], ["Pb", -2.59, 2.16, -0.09], ["O", 2.54, 0.79, 2.1], ["O", -0.67, -2.38, -2.39], ["O", -0.69, -2.35, 2.49], ["O", 0.59, -3.86, 0.04], ["O", -3.42, 0.79, 1.9], ["Pb", 0.71, -0.91, 3.88]], "+1": [["O", -0.92, -0.92, -1.36], ["O", -0.42, 1.66, -0.96], ["O", 0.28, -1.79, 0.85], ["O", -1.82, 0.3, 0.79], ["O", 1.67, -0.55, -1.02], ["Zr", -2.51, 0.58, -1.25], ["Zr", 0.65, -2.51, -1.24], ["Pb", -2.15, -2.49, 0.81], ["Pb", 0.33, 0.64, -3.36], ["O", 2.44, 2.36, -1.04], ["O", -0.87, -0.9, 3.34], ["O", -0.73, 1.98, 2.94], ["Zr", 3.45, 0.56, -1.17], ["Zr", -2.31, 0.58, 2.84], ["Zr", 0.65, -2.3, 2.87], ["Zr", 0.58, 3.5, -1.16]], "0": [["O", -0.25, 0.2, 1.95], ["O", -0.25, 0.2, -1.95], ["O", -1.6, -1.21, 0.0], ["O", 1.07, 1.78, 0.0], ["Zr", 0.92, 1.95, 2.12], ["Zr", 0.92, 1.95, -2.12], ["Pb", -2.35, 1.95, 0.0], ["Zr", -2.05, -1.08, -2.07], ["Zr", -2.05, -1.08, 2.07], ["O", 2.71, 0.63, 1.94], ["O", 2.71, 0.63, -1.94], ["O", -0.58, -2.61, 2.45], ["O", -0.58, -2.61, -2.45], ["O", -3.27, 0.57, 1.85], ["O", -3.27, 0.57, -1.85], ["O", 0.73, -3.85, 0.0]], "-2": [["O", -0.12, 0.09, -1.99], ["O", -0.12, 0.09, 1.99], ["O", -1.42, -1.41, 0.0], ["O", 1.19, 1.66, 0.0], ["Pb", -2.28, 1.88, 0.0], ["Zr", 1.09, 1.79, -2.12], ["Zr", 1.09, 1.8, 2.12], ["Zr", -1.88, -1.24, -2.04], ["Zr", -1.88, -1.24, 2.04], ["O", 2.9, 0.52, -1.99], ["O", 2.91, 0.53, 1.99], ["O", -3.19, 0.36, -1.75], ["O", -3.19, 0.37, 1.75], ["O", -0.47, -2.8, -2.38], ["O", -0.47, -2.8, 2.37], ["O", -0.31, 3.25, 2.28]]}}}, "notes": {"on all the methods": ["The perfect crystal gains by a distortion that a defect or a carrier set off in another calculation, so it is probably unstable at 0 K. These numbers count from the undistorted form, and a state whose cell has taken up that distortion comes out too low.", "Charges from +4 to −4 were calculated, in a supercell of 80 atoms whose images lie 10.1 Å apart. There, at one mean-value k-point, away from Γ, VASP relaxed 289 defect structures with PBEsol, and then, with r²SCAN, the best at each charge that the defect held. A relaxation stops, often at its first step in the second functional, once it is predicted to gain under 4 meV more in the first or 8 meV in the second (16 after its first step), and that gain is counted. One that runs out of steps may have up to 50 meV left. The size correction (after Kumagai and Oba) uses a static permittivity of 46 to 157 by axis. Of the structures in PBEsol, 108 began from random distortions on the reported site, at charges of +4, +3, +2, +1, 0, −1, −2, −3 and −4, and 13 of these came to no usable end. Where PBEsol left other forms near the best there, the lowest few were relaxed in r²SCAN too. Last, 14 in PBEsol began from the best structure of a nearby charge. That stage, with its finds carried to nearby charges, lowered the first supercell's own state by 0.34 eV at +3, 0.15 eV at 0 and 0.10 eV at −1. Each of two sites of Pb had its own search through the charges. The numbers here are for the site Pb1, on which the defect costs least in r²SCAN, to within 0.05 eV, at a charge of 0.", "With r²SCAN, VASP also ran the states that are stable or nearly so in a larger supercell, of 160 atoms whose images lie 14.4 Å apart, but at a charge of −2, a carrier that was held in the first cell didn't stay localised there by our test, which can be too strict. So they all keep the first cell's energies, of which that state's is less sure than usual.", "An element's sites are numbered in the order in which the structure lists them.", "Every value leaves out spin–orbit coupling, which in r²SCAN narrows the host's gap by 0.29 eV (9%).", "The host was relaxed with its symmetry kept. On a coarser k-mesh that both codes took, VASP's gap with the supercell's PAW files differs from our DFT code's in HSE06 by +0.016 eV (+0.4%), and in DD-RSH-CAM by +0.048 eV (+1.1%). The conduction-band bottom is set by our DFT code's gap, so depths below it from VASP's cells would change by as much against VASP's own.", "DD-RSH-CAM's share of exact exchange comes from the electronic permittivity in r²SCAN, and wasn't made self-consistent. Fitted to the screening in the random-phase approximation on r²SCAN's bands, its inverse range is 1.36 Å⁻¹.", "The search can still miss a lower structure. In 91 settled defects of a random sample, twelve further random starting structures at each charge that they held lowered the least energy at some Fermi level by over 0.1 eV in 11, in r²SCAN's first supercell. The median of those falls was 0.4 eV (17% of the gap), and the largest 1.9 eV. Counting unstable charges too, 27 of 424 states fell by over 0.1 eV. This record's values include no such further random structures.", "At a charge of +3, 0 and −1, the stage with random starts replaced the search's earlier state, for a gain of under 0.5 eV. That earlier state didn't go on to any larger supercell or hybrid, where it could be the lower. ", "To scale any error here, 0.1 eV is 2.6% of this crystal's gap in HSE06. The tests and other runs of ours that the methods' notes cite mostly used earlier builds of the programs."], "on r²SCAN": ["Aligned by the mean electrostatic potential, HSE06's valence-band top lies 0.45 eV below r²SCAN's, and its conduction-band bottom 0.14 eV above r²SCAN's, whose gap is 3.27 eV with the supercell's settings. Unless it is said below, a deep level stays put while those edges move, so its depth changes by that edge's shift.", "The level (+3/+1) takes more than one electron at once (negative U), and there the charge +2 lies 0.16 eV higher. The level (0/−2) takes more than one electron at once (negative U), and there the charge −1 lies 0.32 eV higher.", "At a charge of +4, it has 4 O at 1.65 to 1.71 Å, where Pb had 4 O at 2.41 to 2.68 Å, and lies 0.8 Å off the site, and one O atom has moved 1.2 Å towards the defect's site. At a charge of +3, with one unpaired electron and 84% of the atoms' spin on one Cr, it has 4 O at 1.55 to 1.89 Å, where Pb had 4 O at 2.41 to 2.68 Å (of which 1 O is now 3.90 Å away), and lies 1.0 Å off the site, and one O atom has moved 2.8 Å towards the defect's site. At a charge of +1, with three unpaired electrons and 97% of the atoms' spin on one Cr, it has 5 O at 1.88 to 2.03 Å, where Pb had 4 O at 2.41 to 2.68 Å (of which 1 O is now 3.62 Å away), and lies 1.1 Å off the site. At a charge of 0, with four unpaired electrons and 96% of the atoms' spin on one Cr, it has 4 O at 1.97 to 2.07 Å, where Pb had 4 O at 2.41 to 2.68 Å (of which 1 O is now 3.92 Å away), and lies 1.2 Å off the site. At a charge of −2, with four unpaired electrons and 92% of the atoms' spin on one Cr, it has 4 O at 1.99 to 2.04 Å, where Pb had 4 O at 2.41 to 2.68 Å (of which 1 O is now 4.18 Å away), and lies 1.4 Å off the site, and one O atom has moved 1.3 Å towards the defect's site.", "These energies put the crystal 34 meV per atom above its competing phases of other formulas, so it is taken as level with them, which narrows the chemical potentials' range or fixes them.", "At a charge of 0 the defect can capture a hole from the valence-band top, which frees 2.45 eV. The atoms then rearrange, by 17.0 amu^½ Å in mass-weighted distance, and give 1.73 eV to phonons, so the emission peaks at 0.71 eV. Of that relaxation, 0.30 eV is the correction for the cell's size, mostly for the ions' polarisation beyond it. The motion and its forces are only those within the cell. An atom moves by 1.5 Å or more, even to the nearest copy of the final structure. Any error in HSE06's gap passes into these energies. So this capture's relaxation probably includes a step from one well to another, which one pair of parabolas doesn't describe, and no phonon energy, Huang–Rhys factor, barrier or width is given. This isn't the light of a transition within Cr's own d or f shells, which wasn't calculated. By these energies so much of what the capture frees goes to phonons that it would hardly give light, so its peak is only for information. The hole is taken from its band's edge, though by this method it first traps itself in this crystal, by perhaps 0.29 eV, which would lower the zero-phonon line by as much. In our tests of an earlier version of this method in GaN, emission peaks were 0.15 to 0.9 eV too low, or 4 to 26% of its gap.", "At a charge of +2, 0, −2 and −4 at least one starting structure didn't settle, or moved atoms too far out for this cell, and is left out. Where Cr has a partly filled d or f shell, its levels are less sure, since r²SCAN misplaces such a shell. At a charge of −4 the search's last stage found a form 0.4 eV lower in PBEsol. It isn't counted, since it moved atoms too far out for this cell, may have distorted the crystal as a whole, or didn't settle in r²SCAN, so such a state isn't ruled out, and the energy and levels at that charge may be off by as much. That near the valence-band top, and at so high a charge, (+4/+3) may not lie in the gap at all, given the error of the correction for the cell's size.", "The levels on the other site are only for information, and are from r²SCAN's energies, counted from HSE06's valence-band top. On Pb2 it costs 0.26 eV more in mid-gap, and has (+4/+3) at 0.47 eV; (+3/+2) at 0.98 eV; (+2/+1) at 1.33 eV; (+1/0) at 2.48 eV; (0/−1) at 3.15 eV; (−1/−4) at 3.72 eV.", "These numbers aren't settled, and are only for information. With the Fermi level at the valence-band top, the formation energy came out at 17.22 eV at a charge of −4.", "O₂ is taken as no richer than at 1000 K and 1 bar, and all else is at 0 K. With the Fermi level less than 0.86 eV above the valence-band top its energy is below zero, so it would form until it had pushed the Fermi level back.", "The level (+4/+3) lies inside r²SCAN's own valence band, and would leave the gap if it moved with that edge to HSE06's. By this method, the last hole at a charge of +4 is bound hardly more deeply, if at all, than one that traps itself in the perfect crystal, which gains perhaps 0.29 eV with its self-interaction avoided. So it may belong or pass to the host, and that charge may not be stable. In such a compound of Pb, HSE06's gap may be too wide as well as too narrow, and the levels' depths err with it. The edges' error also passes into the formation energies of charged states, and of those with a shallow or localised carrier.", "The chemical potentials rest on energies at 0 K in r²SCAN, by our DFT code, of the elements, the host and any competing phases, each relaxed within its symmetry and searched for lower magnetic states in small cells. Those phases were picked from lists of known and predicted crystals by earlier calculations and learned potentials' estimates, so one may have been missed. Unmeasured cells that seem to be only the host with a little of the guest weren't counted.", "Only the nearest neighbours are listed, so longer bonds may be left out."], "on HSE06": ["Our DFT code then relaxed the perfect cell and eleven of the defect's structures in HSE06, on the same lattice. The perfect cell's atoms moved by up to 0.05 Å, which gained 0.08 eV, and the defect's structures were given the same moves beforehand. The valence-band top and the gap of 3.92 eV are HSE06's by our DFT code for the crystal's own cell, whose atoms were relaxed likewise, but on a k-mesh and with its symmetry kept. That widened the gap by 0.07 eV.", "At each structure's end our DFT code searched for a lower electronic state, with the net spin free. The atoms were held in that search, so it can miss a state that is lower only once they have moved. For the states that count it found none more than 0.03 eV lower.", "Its levels in HSE06 aren't settled, since not every run finished soundly.", "Counting from the valence-band top, the study from r²SCAN's energies, in HSE06's gap of 3.85 eV on r²SCAN's structure, has (+4/+3) at 0.19 eV; (+3/+1) at 1.14 eV; (+1/0) at 2.45 eV; (0/−2) at 3.52 eV.", "These further numbers aren't settled. A state at a charge of +3 isn't counted, since in the hybrid even the atoms far from the defect moved a long way. If it is counted, then by HSE06's own states, at +4, +3, +2, +1, 0, −1, −2, −3 and −4, (+3/+1) lies 1.00 eV above the valence-band top, (+1/0) lies 1.80 eV below the conduction-band bottom and (0/−2) lies 0.39 eV below the conduction-band bottom."], "on DD-RSH-CAM": ["Our DFT code then relaxed the perfect cell and eleven of the defect's structures in DD-RSH-CAM, on the same lattice. The perfect cell's atoms moved by up to 0.17 Å, which gained 0.35 eV, and the defect's structures were given the same moves beforehand. The valence-band top and the gap of 4.42 eV are DD-RSH-CAM's by our DFT code for the crystal's own cell, whose atoms were relaxed likewise, but on a k-mesh and with its symmetry kept. That widened the gap by 0.08 eV. DD-RSH-CAM's share of exact exchange falls from 100% at short range to 18% at long range, which is the inverse of the crystal's electronic permittivity, and is half way between at 0.4 Å. Where a band edge is made of d levels whose shell isn't full, DD-RSH-CAM's gap can be far too wide: by 1 to 3 eV in the monoxides from MnO to NiO (Liu et al., 2020, J. Phys.: Condens. Matter 32, 015502). In our tests it is 0.7 eV too wide in TiO₂, whose shell is empty, and in LiCoO₂, whose cobalt has no moment, it is 6.5 eV where HSE06 gives 4.2.", "At each structure's end our DFT code searched for a lower electronic state, with the net spin free. The atoms were held in that search, so it can miss a state that is lower only once they have moved. For the states that count it found none more than 0.03 eV lower.", "Its levels in DD-RSH-CAM aren't settled, since not every run finished soundly.", "Counting from the valence-band top, the study from r²SCAN's energies, in HSE06's gap of 3.9 eV, has (+4/+3) at 0.19 eV; (+3/+1) at 1.14 eV; (+1/0) at 2.45 eV; (0/−2) at 3.52 eV. That puts (+4/+3) 3.67 eV, (+3/+1) 2.72 eV, (+1/0) 1.41 eV and (0/−2) 0.34 eV below HSE06's conduction-band bottom.", "These further numbers aren't settled. A state at a charge of 0 isn't counted, since in the hybrid even the atoms far from the defect moved a long way. If it is counted, then by DD-RSH-CAM's own states, at +4, +3, +2, +1, 0, −1, −2 and −4, (+3/+1) lies 0.83 eV above the valence-band top, (+1/0) lies 1.70 eV above the valence-band top and (0/−2) lies 0.25 eV below the conduction-band bottom."]}, "run_times": ["HSE06 single point, with a search for lower states, in our DFT code (80 atoms): 17 s on one H100.", "HSE06 relaxation, with a search for lower states, in our DFT code (80 atoms): 17 s on one H200.", "HSE06 band edges of the host in our DFT code (40 atoms): 43 s on 16 vCPUs (AMD EPYC).", "HSE06 relaxation of the host's own cell in our DFT code (40 atoms): 519 s on 8 vCPUs (Intel Xeon).", "HSE06 band edges of the host in our DFT code (40 atoms): 272 s on 8 vCPUs (Intel Xeon).", "HSE06 relaxation, with a search for lower states, in our DFT code, 11 runs (80 atoms): 1,283 to 9,118 s each on 8 vCPUs (AMD EPYC, Intel Xeon).", "DD-RSH-CAM single point, with a search for lower states, in our DFT code (80 atoms): 790 s on 8 vCPUs (AMD EPYC).", "DD-RSH-CAM relaxation, with a search for lower states, in our DFT code, 11 runs (80 atoms): 965 to 19,374 s each on 8 vCPUs (AMD EPYC, Intel Xeon).", "DD-RSH-CAM band edges of the host in our DFT code (40 atoms): 105 s on 16 vCPUs (AMD EPYC).", "DD-RSH-CAM relaxation of the host's own cell in our DFT code (40 atoms): 431 s on 8 vCPUs (AMD EPYC).", "DD-RSH-CAM band edges of the host in our DFT code (40 atoms): 444 s on 8 vCPUs (Intel Xeon).", "DD-RSH-CAM relaxation, with a search for lower states, in our DFT code, which ended unfinished: 21,604 s on 8 vCPUs (Intel Xeon).", "r²SCAN single point, with a search for lower states, in our DFT code, 6 runs (80 atoms): 80 to 132 s each on 8 vCPUs (AMD EPYC).", "r²SCAN single point of a reference in our DFT code, 2 runs (1 to 2 atoms): 4 to 8 s each on 8 vCPUs (AMD EPYC).", "G₀W₀ of the host in our DFT code (40 atoms): 79 s on 16 vCPUs (AMD EPYC).", "G₀W₀ of a doped supercell in our DFT code (80 atoms): 82 s on 16 vCPUs (AMD EPYC)."]}